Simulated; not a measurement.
{"formula": "Pd3Pt3Al2", "space_group": "Pmmm", "property": "relaxed structure and formation energy", "method": {"name": "r²SCAN", "program": "our DFT code", "known_error": "On alloys and other crystals with few anions or none in our tests, it missed measured formation enthalpies by 0.05 eV per atom and volumes by 1.5% on average. Its competing phases and elements may have used any of our builds. Put on one zero, their energies agreed within 0.13 meV per atom in nine of ten, but about one magnetic run in fifty ended in another state."}, "notes": ["A learned potential took the relaxation's first steps, and DFT finished it. No distortion of lower symmetry was looked for, except any that an order of spins or orbitals brings, so the crystal may be unstable against one.", "The values with spin–orbit coupling rest on a further run, with no atom moved. All the others leave it out. In our tests on six compounds, our DFT code and VASP differed by 0.01 eV per atom on average in the coupling's effect on the formation energy.", "The hull is built from a list of measured and predicted phases of these elements, in the same method. Most of those were relaxed by a learned potential and then loosely by DFT, which in a few left the potential's cell as it was.", "In our tests the cohesive energies of 22 transition metals missed by 0.4 eV per atom on average, and a compound carries its elements' errors in proportion.", "The states at the Fermi level are averaged over about 0.1 eV.", "A label such as Pd1 counts that element's sites, in the structure's order.", "The formation energy is relative to fcc Pd (ferromagnetic in r²SCAN, unlike the real metal; the moments lower that metal by about 10 meV per Pd atom), fcc Pt and fcc Al.", "Our list of phases has no other structure of this formula, so none was compared."], "structure": {"cell": {"a": 3.884, "b": 3.91, "c": 7.692}, "sites": [["Pd", "1a", 0, 0, 0], ["Pd", "2s", 0.5, 0, 0.249], ["Pt", "1c", 0, 0, 0.5], ["Pt", "1f", 0.5, 0.5, 0], ["Pt", "1h", 0.5, 0.5, 0.5], ["Al", "2r", 0, 0.5, 0.2508]], "relaxed_in": "r²SCAN", "before_relaxation": {"source": "a calculated one from the Alexandria database", "space_group": "Pmmm", "cell": {"a": 3.914, "b": 3.937, "c": 7.773}, "sites": [["Pd", "1a", 0, 0, 0], ["Pd", "2s", 0.5, 0, 0.2493], ["Pt", "1c", 0, 0, 0.5], ["Pt", "1f", 0.5, 0.5, 0], ["Pt", "1h", 0.5, 0.5, 0.5], ["Al", "2r", 0, 0.5, 0.2505]]}}, "values": {"formation_energy_eV_per_atom": -0.663, "energy_above_hull_meV_per_atom": 38, "cohesive_energy_eV_per_atom": 5.23, "band_gap_eV": 0.0, "states_at_fermi_level_per_eV_per_atom": 0.81, "unenhanced_sommerfeld_coefficient_mJ_per_K2_per_mol_of_atoms": 1.91, "density_g_per_cm3": 13.62, "volume_Å3_per_atom": 14.6, "magnetic_order": "none", "formation_energy_with_spin_orbit_eV_per_atom": -0.651, "band_gap_with_spin_orbit_eV": 0.0, "states_at_fermi_level_with_spin_orbit_per_eV_per_atom": 0.74, "dimensions_of_bonding": 3, "is_polar": false, "nearest_neighbours_Å": {"Pd–Pd": 2.73, "Pt–Al": 2.73, "Pd–Pt": 2.74}, "neighbours": {"Pd1": "4 Pd at 2.73 Å, 4 Al at 2.75 Å and 4 Pt at 2.76 Å [cuboctahedron]", "Pd2": "2 Pd at 2.73 Å, 6 Pt (4 at 2.74 and 2 at 2.75 Å) and 4 Al at 2.76 Å [cuboctahedron]", "Pt1": "4 Al at 2.74 Å, 4 Pd at 2.74 Å and 4 Pt at 2.76 Å [cuboctahedron]", "Pt2": "8 Pd (4 at 2.74 and 4 at 2.76 Å) and 4 Al at 2.74 Å [cuboctahedron]", "Pt3": "4 Al at 2.73 Å, 4 Pd at 2.75 Å and 4 Pt at 2.76 Å [cuboctahedron]", "Al": "6 Pt (2 at 2.73 and 4 at 2.74 Å) and 6 Pd (2 at 2.75 and 4 at 2.76 Å) [cuboctahedron]"}, "shortest_distances_of_other_pairs_Å": {"Al–Al": 3.83}, "lowest_mixture_of_other_formulas": [{"formula": "Pt3Al", "space_group": "P4/mbm", "share_of_atoms": 0.357, "formation_energy_eV_per_atom": -0.736, "structure_is_from": "the Materials Project"}, {"formula": "Pd5Al", "space_group": "Pnma", "share_of_atoms": 0.321, "formation_energy_eV_per_atom": -0.463, "structure_is_from": "the Materials Project"}, {"formula": "PdPtAl", "space_group": "Pnma", "share_of_atoms": 0.321, "formation_energy_eV_per_atom": -0.899, "structure_is_from": "our own calculations"}], "energy_above_that_mixture_meV_per_atom": 38}, "notes_on_the_results": {"notes": ["The relaxed crystal is itself among the listed phases, one from Alexandria.", "No lower state came from starting with parallel or opposed spins."]}, "run_times": {"relaxation_and_ground_state": ["The learned potential PET-MAD, first guess at the structure, which DFT may not use (8 atoms): 15 s on 4 vCPUs (AMD EPYC).", "Our DFT code, r²SCAN single point, 11 runs (8 atoms): from 10 s (294 k-points, light settings) to 21 s (294 k-points, spin-polarised, light settings) on 4 vCPUs (AMD EPYC), summing to 2.6 min.", "Our DFT code, r²SCAN single point, 4 runs (16 atoms, spin-polarised, light settings): from 12 s (160 k-points) to 16 s (150 k-points) on 16 vCPUs (AMD EPYC), summing to 59 s.", "Our DFT code, r²SCAN relaxation, 2 runs (8 atoms): 9 s (320 k-points, 6 steps) and 11 s (800 k-points, 4 steps) on 16 vCPUs (AMD EPYC).", "Our DFT code, r²SCAN single point with band energies (8 atoms, 392 k-points, bands at 330 k-points): 8 s on 16 vCPUs (AMD EPYC).", "Our DFT code, r²SCAN single point with density of states (8 atoms, 160 k-points, 1,280-point k-mesh for the density of states): 19 s on 4 vCPUs (AMD EPYC).", "Our DFT code, r²SCAN+SOC single point with density of states (8 atoms, 160 k-points, 1,280-point k-mesh for the density of states): 22 s on 16 vCPUs (AMD EPYC).", "Together these used 42 vCPU-minutes."]}}